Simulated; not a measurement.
{"formula": "Ag2ZnCl5", "space_group": "C2/c", "property": "relaxed structure and formation energy", "method": {"name": "r²SCAN+rVV10", "program": "dft"}, "notes": ["A learned potential took the relaxation's first steps, and DFT finished it. No distortion of lower symmetry was looked for, except any that an order of spins or orbitals brings, so the crystal may be unstable against one.", "The hull is built from a list of measured and predicted phases of these elements, in the same method. Most of those were relaxed by a learned potential and then loosely by DFT, which in a few left the potential's cell as it was.", "In our tests the cohesive energies of 22 transition metals missed by 0.4 eV per atom on average, and a compound carries its elements' errors in proportion.", "The states at the Fermi level are averaged over about 0.1 eV.", "A label such as Ag1 counts that element's sites, in the structure's order.", "The formation energy is relative to fcc Ag, hcp Zn and Cl₂ molecules.", "Our list of phases has no other structure of this formula, so none was compared."], "caution": "Some of these results are doubtful; see the notes after them.", "structure": {"cell": {"a": 10.579, "b": 8.966, "c": 9.574, "beta": 117.73}, "sites": [["Ag", "4a", 0, 0, 0], ["Ag", "4c", 0.25, 0.25, 0], ["Zn", "4e", 0, 0.3928, 0.25], ["Cl", "4e", 0, 0.9298, 0.25], ["Cl", "8f", -0.0127, 0.2747, 0.0353], ["Cl", "8f", 0.1983, 0.4657, 0.8228]], "relaxed_in": "r²SCAN+rVV10", "before_relaxation": {"source": "a calculated one from the Alexandria database", "space_group": "C2/c", "cell": {"a": 11.333, "b": 9.138, "c": 9.71, "beta": 118.67}, "sites": [["Ag", "4a", 0, 0, 0], ["Ag", "4c", 0.25, 0.25, 0], ["Zn", "4e", 0, 0.392, 0.25], ["Cl", "4e", 0, 0.9306, 0.25], ["Cl", "8f", 0.0066, 0.2696, 0.0457], ["Cl", "8f", 0.1949, 0.4762, 0.8401]]}}, "values": {"formation_energy_eV_per_atom": -0.857, "energy_above_hull_meV_per_atom": 77, "cohesive_energy_eV_per_atom": 2.68, "band_gap_eV": 0.0, "states_at_fermi_level_per_eV_per_atom": 0.53, "unenhanced_sommerfeld_coefficient_mJ_per_K2_per_mol_of_atoms": 1.25, "density_g_per_cm3": 3.79, "volume_Å3_per_atom": 25.12, "magnetic_order": "none", "dimensions_of_bonding": 3, "is_polar": false, "nearest_neighbours_Å": {"Zn–Cl": 2.26, "Ag–Cl": 2.46}, "neighbours": {"Ag1": "6 Cl (2 at 2.47, 2 at 2.50 and 2 at 2.85 Å) [AgCl₆ octahedron, uneven bonds, angles 85 to 95°]", "Ag2": "6 Cl (2 at 2.46, 2 at 2.96 and 2 at 3.07 Å, the nearest two 180° apart)", "Zn": "4 Cl (2 at 2.26 and 2 at 2.27 Å) [ZnCl₄ tetrahedron, angles 101 to 124°]", "Cl1": "4 Ag (2 at 2.47 and 2 at 3.07 Å, the nearest two 151° apart)", "Cl2": "1 Zn at 2.26 Å and 2 Ag at 2.50 and 2.96 Å", "Cl3": "1 Zn at 2.27 Å and 2 Ag at 2.46 and 2.85 Å"}, "shortest_distances_of_other_pairs_Å": {"Ag–Ag": 3.47}, "lowest_mixture_of_other_formulas": [{"formula": "ZnCl2", "space_group": "P4_2/nmc", "share_of_atoms": 0.375, "formation_energy_eV_per_atom": -1.424, "structure_is_from": "the Materials Project"}, {"formula": "Ag3Cl5", "space_group": "C2/m", "share_of_atoms": 0.333, "formation_energy_eV_per_atom": -0.621, "structure_is_by_analogy": true}, {"formula": "Ag3Cl4", "space_group": "P-1", "share_of_atoms": 0.292, "formation_energy_eV_per_atom": -0.66, "structure_is_by_analogy": true}], "energy_above_that_mixture_meV_per_atom": 77}, "notes_on_the_results": {"notes": ["Through its 6 Cl, each Ag shares faces with 2 Ag, and corners with 4 Ag (Ag–Cl–Ag 117 to 151°) and 4 Zn. Through its 4 Cl, Zn shares corners with 8 Ag.", "No lower state came from starting with parallel or opposed spins.", "By the formula's charges, there are holes on its Ag or its anions, which r²SCAN+rVV10 may spread too far. So the real crystal may have moments or a gap, as most other salts with such holes do in our calculations."], "on_the_method": {"known_error": "On compounds with a large volume per atom in our tests, it missed measured formation enthalpies by 0.06 eV per atom and volumes by 1.7% on average. Its competing phases and elements may have used any of our builds. Put on one zero, their energies agreed within 0.13 meV per atom in nine of ten, but about one magnetic run in fifty ended in another state."}}, "run_times": {"relaxation_and_ground_state": ["The learned potential PET-MAD, first guess at the structure, which DFT may not use (16 atoms): 10 s on 4 vCPUs (Intel Xeon).", "r²SCAN+rVV10 single point, 17 runs: from 5 s (16 atoms, 63 k-points, light settings) to 50 s (32 atoms, 30 k-points, spin-polarised, light settings) on 16 vCPUs, summing to 5.7 min.", "r²SCAN+rVV10 relaxation (16 atoms, 100 k-points, 7 steps): 29 s on 16 vCPUs (Intel Xeon).", "r²SCAN+rVV10 single point with band energies (16 atoms, 120 k-points, bands at 164 k-points): 29 s on 16 vCPUs (Intel Xeon).", "Together these used 1.8 vCPU-hours."]}}